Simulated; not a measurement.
{"formula": "Sr2EuFeO5", "space_group": "Fmmm", "property": "magnetic ground state among collinear orders", "method": {"name": "r²SCAN+U (U = 2.5 eV on Fe)", "program": "dft", "known_error": "On oxides and halides with a U in our tests, it told rightly whether a magnet has a net moment or is an antiferromagnet in 158 of 184, missed measured ordered moments by 0.3 μB on average, and gave an order to 10 of 11 that really have none. Its competing phases and elements may have used any of our builds. Put on one zero, their energies agreed within 0.13 meV per atom in nine of ten, but about one magnetic run in fifty ended in another state."}, "notes": ["The moments are spins alone, and a site's is that within a sphere whose radius is about 0.4 of its atom's shortest bond.", "A label such as O1 counts that element's sites, in the structure's order.", "r²SCAN puts Eu's filled 4f levels too high, which narrows the gap of a compound of divalent Eu or closes it, and its volume can be 5% too small. It also binds trivalent Eu too weakly, by about 0.6 eV for each Eu atom beyond its usual error, in our test against measurement.", "Beside the open 4f shell of trivalent Ce, Eu or Yb, the gap in r²SCAN+U usually opens at the 4f levels, and was 4 to 8 times too narrow in our tests on five oxides."], "caution": "Some of these results are doubtful; see the notes after them.", "values": {"magnetic_order": "antiferromagnetic", "kind_of_order_is_decided_in_this_method": true, "net_moment_μB_per_formula_unit": 0.0, "site_moments_μB": {"Eu": [6.04, -6.04], "Fe": [3.64, -3.64], "O1": [0.1, -0.1, 0.0], "O2": [0.13, -0.13], "O3": [0.19, -0.19]}, "list_of_orders_from_another_structure_or_filling": [{"order": "the ground state's order (spins opposed in half of the Fe–Fe pairs at 4.75 Å, none at 5.60 Å, all at 5.71 Å, half of the Eu–Fe pairs at 3.32 Å and none at 4.16 Å)", "energy_meV_per_magnetic_atom": -17.2}, {"order": "spins opposed in half of the Fe–Fe pairs at 4.75 Å, all at 5.60 Å, none at 5.71 Å, all of the Eu–Fe pairs at 3.32 Å and half at 4.16 Å", "energy_meV_per_magnetic_atom": -13.8}, {"order": "spins opposed in half of the Fe–Fe pairs at 4.75 Å, all at 5.60 Å, none at 5.71 Å, none of the Eu–Fe pairs at 3.32 Å and half at 4.16 Å", "energy_meV_per_magnetic_atom": -10.0}, {"order": "parallel spins", "energy_meV_per_magnetic_atom": 0}, {"order": "spins opposed in all of the Fe–Fe pairs at 4.75 Å, none at 5.60 Å, none at 5.71 Å, all of the Eu–Fe pairs at 3.32 Å and none at 4.16 Å", "energy_meV_per_magnetic_atom": 2.2}, {"order": "Eu opposed to Fe (spins opposed in none of the Fe–Fe pairs at 4.75 Å, none at 5.60 Å, none at 5.71 Å, all of the Eu–Fe pairs at 3.32 Å and all at 4.16 Å)", "energy_meV_per_magnetic_atom": 17.6}]}, "structure": {"cell": {"a": 9.487, "b": 9.523, "c": 11.325}, "sites": [["Sr", "8f", 0.25, 0.25, 0.25], ["Sr", "8g", 0.1709, 0, 0], ["Eu", "8h", 0, 0.3214, 0], ["Fe", "8i", 0, 0, 0.2481], ["O", "8e", 0.25, 0.25, 0], ["O", "16m", 0, 0.1529, 0.1438], ["O", "16n", 0.1432, 0, 0.3584]], "relaxed_in": "r²SCAN+U (U = 2.5 eV on Fe)", "starting_structure": "a calculated one from the Alexandria database"}, "ground_state": {"method": "r²SCAN+U", "program": "dft", "energy_above_hull_meV_per_atom": 67}, "notes_on_the_results": {"notes": ["By their coarse meshes of k-points, the list's energies can be several meV off.", "The runs in the list of orders had another structure, spin state or filling of the orbitals than the ground state, so their energies don't measure the coupling of its spins.", "Its Eu has a moment of about 6 μB, which marks it as trivalent, or nearly so. The real trivalent ion has no moment in its ground state, since its orbital moment, which is left out here, cancels its spin. r²SCAN+U also puts its one empty majority-spin 4f level at or just above the Fermi level, which closes any real gap or makes it far too narrow.", "Fe spins are opposed in half of the Fe–Fe pairs at 4.74 Å and in half at 4.76 Å. Eu spins are opposed in all of the Eu–Eu pairs at 3.40 Å. The spins form (111) layers 2.5 to 3.3 Å apart, two up and two down.", "This is the lowest state found from 19 collinear starts. The list's distances and energies, per Eu or Fe atom, are from rougher runs with fewer k-points, on the structure to which parallel spins first relaxed. With the two compared states relaxed and with the full k-points, this state lies 2.4 meV per Eu or Fe atom below parallel spins. The list leaves out further states, from −1.9 up.", "Parallel spins gain 20 meV per Eu or Fe atom by a distortion that changes the crystal's symmetry, to which an opposed order led, and the comparison allows for that. Much of that gain may come from another filling of the f orbitals, and not from the atoms' moves.", "In its magnetic order, a distortion strains the crystal by up to 0.2% and shifts atoms by up to 0.07 Å, which is averaged out in the structure that is given. Before that averaging, Eu has 8 O at 2.29 to 2.78 Å.", "The electrons with a U may settle in several states, and this is the lowest that a search found in this cell."]}}